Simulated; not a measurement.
{"formula": "Pd3Pt2Cu4", "space_group": "C2/m", "property": "electric field gradients and quadrupole couplings", "method": {"name": "r²SCAN", "program": "our DFT code", "known_error": "These runs use's own PAW data, which differ from the ground state's."}, "notes": ["The gradients are for atoms at rest. Vzz is the tensor's principal value of largest size. A coupling is the size of eQVzz/h, for the isotope's tabulated quadrupole moment Q (Stone, IAEA, INDC(NDS)-0833, 2021). A site's number counts its element's sites in the structure's order.", "Spin–orbit coupling is left out, which can move the gradients at and beside Pt. In our tests it moved some heavy elements' by next to nothing, and Bi's in Bi₂Se₃ by over half.", "We haven't compared a gradient at Pt with measurement, so the known error doesn't cover it."], "structure": {"cell": {"a": 8.23, "b": 3.853, "c": 7.98, "beta": 105.17}, "sites": [["Pd", "2a", 0, 0, 0], ["Pd", "4i", 0.3345, 0, 0.4379], ["Pt", "4i", 0.3328, 0, 0.7819], ["Cu", "4i", 0.0001, 0, 0.3325], ["Cu", "4i", 0.3337, 0, 0.1098]], "relaxed_in": "r²SCAN", "starting_structure": "a calculated one from the Alexandria database"}, "values": {"sites": {"Pd1": {"Vzz_1e21_V_per_m2": -1.03, "asymmetry": 0.14, "isotope": "105Pd", "quadrupole_coupling_size_MHz": 16.5, "highest_NQR_line_MHz": 4.93}, "Pd2": {"Vzz_1e21_V_per_m2": -1.29, "asymmetry": 0.31, "isotope": "105Pd", "quadrupole_coupling_size_MHz": 20.7, "highest_NQR_line_MHz": 6.08}, "Pt": {"Vzz_1e21_V_per_m2": -1.3, "asymmetry": 0.1, "Vzz_axis": "towards a neighbouring Cu"}, "Cu1": {"Vzz_1e21_V_per_m2": 0.89, "asymmetry": 0.59, "isotope": "63Cu", "quadrupole_coupling_size_MHz": 4.72, "highest_NQR_line_MHz": 2.5}, "Cu2": {"Vzz_1e21_V_per_m2": -0.89, "asymmetry": 0.73, "isotope": "63Cu", "quadrupole_coupling_size_MHz": 4.74, "highest_NQR_line_MHz": 2.57}}}, "ground_state": {"method": "r²SCAN", "program": "our DFT code", "energy_above_hull_meV_per_atom": 20, "magnetic_order": "none"}, "notes_on_the_results": {"notes": ["By Löwdin's projections in our DFT code, Pt's d orbitals hold 9.18 electrons, and dxy + dx²−y² − (dxz + dyz)/2 − dz² is −0.09, with z along the axis of Vzz. These counts move charge from anions to cations, so they compare only between sites with like neighbours, and to about 0.03 electron. A positive imbalance makes Vzz more positive, but uneven p orbitals, which aren't counted, often outweigh it.", "The gradient at Pd1, Pd2 and Pt is what is left of large parts that cancel. In our repeats of gradients over 0.3 × 10²¹ V/m² that passed our other checks, our DFT code's and VASP's sizes differed by over a quarter at 3 of 36 sites of Pd.", "At Pd1, Pd2, Cu1 and Cu2, a coarser mesh of k-points may change the gradient by up to a quarter, or by 0.04 × 10²¹ V/m² where it is small."]}, "run_times": {"this_property": ["Our DFT code, r²SCAN single point with electric field gradients (9 atoms, 3,456 k-points): 53 s on 16 vCPUs (Intel Xeon).", "Our DFT code, r²SCAN single point with electric field gradients on a coarser k-mesh as a check (9 atoms, 1,600 k-points): 3.2 min on 4 vCPUs (Intel Xeon).", "Our DFT code, r²SCAN single point (9 atoms, 768 k-points): 27 s on 16 vCPUs (AMD EPYC).", "Together these used 34 vCPU-minutes."]}}